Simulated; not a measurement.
{"formula": "Zr6RuGe2", "space_group": "P-62m", "property": "electric field gradients and quadrupole couplings", "method": {"name": "r²SCAN", "program": "dft", "known_error": "In our tests on 74 crystals, 83 quadrupole couplings of various elements lay typically 10% from the measured ones, and within 25% four times in five, though small ones can be far off."}, "notes": ["The gradients are for atoms at rest. Vzz is the tensor's principal value of largest size. A coupling is the size of eQVzz/h, for the isotope's tabulated quadrupole moment Q (Stone, IAEA, INDC(NDS)-0833, 2021). A site's number counts its element's sites in the structure's order."], "caution": "Some of these results are doubtful; see the notes after them.", "values": {"sites": {"Zr1": {"Vzz_1e21_V_per_m2": -3.45, "asymmetry": 0.09, "isotope": "91Zr", "quadrupole_coupling_size_MHz": 14.7, "highest_NQR_line_MHz": 4.4}, "Zr2": {"Vzz_1e21_V_per_m2": -0.41, "asymmetry": 0.51, "isotope": "91Zr", "quadrupole_coupling_size_MHz": 1.74, "highest_NQR_line_MHz": 0.499}, "Ru": {"Vzz_1e21_V_per_m2": 12.5, "asymmetry": 0.0, "isotope": "101Ru", "quadrupole_coupling_size_MHz": 139, "highest_NQR_line_MHz": 41.8}, "Ge": {"Vzz_1e21_V_per_m2": 5.22, "asymmetry": 0.0, "Vzz_axis": "along c", "isotope": "73Ge", "quadrupole_coupling_size_MHz": 24.7, "highest_NQR_line_MHz": 4.12}}}, "structure": {"cell": {"a": 7.614, "c": 3.599}, "sites": [["Zr", "3f", 0.4123, 0, 0], ["Zr", "3g", 0.7446, 0, 0.5], ["Ru", "1a", 0, 0, 0], ["Ge", "2d", "1/3", "2/3", 0.5]], "relaxed_in": "r²SCAN", "starting_structure": "a calculated one from the Alexandria database"}, "ground_state": {"method": "r²SCAN", "program": "dft", "energy_above_hull_meV_per_atom": 84, "magnetic_order": "none"}, "notes_on_the_results": {"notes": ["By Löwdin's projections, Ge's p orbital along the axis of Vzz holds 1.02 electrons, and the two across it 1.12 each on average. These counts move charge from anions to cations, so they compare only between sites with like neighbours, and to about 0.03 electron. In our tests an imbalance of under 0.2 electron followed the gradient poorly.", "At Zr1, Zr2 and Ru, a coarser mesh of k-points may change the gradient by up to a quarter, or by 0.04 × 10²¹ V/m² where it is small."]}, "run_times": {"this_property": ["r²SCAN single point with electric field gradients (9 atoms, 2,783 k-points): 23 s on 16 vCPUs (AMD EPYC).", "r²SCAN single point with electric field gradients (9 atoms, 1,458 k-points): 41 s on 4 vCPUs (AMD EPYC).", "r²SCAN single point (9 atoms, 686 k-points): 43 s on 4 vCPUs (AMD EPYC).", "Together these used 12 vCPU-minutes."]}}